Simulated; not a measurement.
{"material": "ZrRh₃ on ZnO(10-10)", "family": "contacts to zinc oxide and gallium oxide", "design": {"semiconductor": "ZnO", "face": "(10-10)", "contact": "ZrRh3"}, "name": "ZrRh₃ on ZnO(10-10)", "semiconductor": "ZnO", "semiconductor_face": "(10-10)", "contact": "ZrRh3", "contact_structure": "relaxed from COD 1539035", "contact_space_group": "Pm-3m", "spin": "none, so any magnetic order is left out", "terminating_element": null, "segregated_element": null, "method": "Periodic cells of alternating semiconductor and contact, each with two interfaces and its own orientation of the contact, which takes the strain. The learned potential PET-MAD chose each cell's endings and arrangement. Our DFT code then relaxed all but the semiconductor's middle in r²SCAN (PAW, 480 eV). A barrier joins r²SCAN's Fermi level to the bulk's HSE06 band edges through the electrostatic potential in that middle, with spin–orbit coupling in the valence edge. It and the interface energy are means of the cell's two interfaces. The interface energy is against the bulk semiconductor and the strained contact, whose strain energy is the learned potential's, at the chemical potentials given, which are in the middle of any range that is left free, and against the pure element for any added atoms. That with no reservoir has each cell at the potentials that favour it least, of those that the two crystals allow. A relaxation has settled once its forces are under 0.12 eV/Å and the next step promises under 0.03 eV, or once they are under 0.35 eV/Å and two steps have gained under 0.03 eV.", "check_against_measurements": {"summary": "This method failed its comparison with measurements on such contacts. Against published electron barriers of 28 contacts on ZnO and β-Ga₂O₃, it was 0.57 eV off (root mean square), and 0.28 eV too low on average. The difference between two contacts was 0.75 eV off, which is worse than the 0.25 eV of predicting none, as it makes barriers vary with the metal far more than measured ones do. Compounds and interface energies are unchecked. That comparison came before the search was made to favour stoichiometric faces, and a rerun of most of its cases was still worse than predicting none. The calculated gaps of ZnO and β-Ga₂O₃ are only 2.50 and 4.19 eV, against a measured 3.35 (as quoted in Allen's thesis, University of Canterbury, 2008) and 4.88 (as quoted by Mock et al., Physical Review B 96, 245205, 2017), so hole barriers are probably too low. So these values are this method's, and aren't known to be a real contact's.", "properties": {}}, "notes": ["every interface is clean and at 0 K; the search lets the outer 3 to 4 Å of each crystal mix, which for a reactive metal can take up most or all of the contact, as that may be only 11 Å thick", "the search is short and can miss the lowest arrangement, and the barriers have no image lowering or band bending", "the k-mesh is shifted to leave out the zone's centre, so states at a band's very edge aren't sampled; a negative barrier means that the Fermi level lies in the band, and its size is rough", "VASP supplied the band edges' small steps from the k-mesh to the true extrema, and the spin–orbit shift", "in choosing the cells, any more or less O than a stoichiometric face has was priced at whichever end of the semiconductor's range of chemical potentials favours it least"], "caution": "Some of these results are doubtful; see the notes after them.", "electron_barrier_eV": -0.4, "hole_barrier_eV": 2.9, "hse06_band_gap_eV": 2.5, "interface_energy_J_per_m2": 0.3, "interface_energy_with_no_reservoir_J_per_m2": 1.41, "values_are": "means over the cells", "cells_without_a_result": 0, "barrier_standard_error_eV": 0.27, "barrier_standard_error_is": "from the 0.27 eV by which such a contact's cells usually scatter", "chemical_potentials_against_the_elements_eV": {"Zn": -1.64, "O": -1.64, "Zr": -1.49, "Rh": -0.5}, "cells": [{"contact_face": "(111)", "contact_strains_percent": [0.9, -6.0], "area_angstrom2": 50.8, "formula": "O47Rh31Zn46Zr14", "electron_barrier_eV": -0.4, "hole_barrier_eV": 2.9, "interface_energy_J_per_m2": 0.3, "rough_electron_barriers_at_the_semiconductors_upper_and_lower_faces_from_the_field_in_its_middle_eV": [-0.63, -0.18], "k_mesh": [6, 4, 1], "largest_force_eV_per_angstrom": 0.102, "relaxation_settled": true, "thickest_mixed_layer_angstrom": 2.4, "contact_atoms": 45, "contact_atoms_over_3.6_angstrom_from_the_semiconductors": 20, "structure_from_the_learned_potential": {"lattice_angstrom": [[0.0, 5.226, 0.0], [-9.716, 0.0, 0.0], [4.184, 0.68, 36.116]], "species": ["Zr", "Rh", "Zr", "Rh", "Rh", "Rh", "Rh", "Rh", "Zn", "Rh", "Rh", "Rh", "Rh", "Zr", "Rh", "Zr", "Zn", "O", "Zr", "O", "Zn", "Zn", "O", "O", "O", "Zn", "O", "O", "Zn", "Zn", "Zn", "O", "Zn", "O", "O", "O", "Zn", "Zn", "Zn", "O", "Zn", "O", "Zn", "O", "Zn", "O", "Zn", "O", "Zn", "O", "Zn", "O", "Zn", "O", "Zn", "O", "Zn", "O", "Zn", "O", "Zn", "O", "Zn", "O", "Zn", "O", "Zn", "O", "Zn", "O", "Zn", "O", "Zn", "O", "Zn", "O", "Zn", "O", "Zn", "O", "Zn", "O", "Zn", "O", "Zn", "O", "Zn", "Zn", "Zn", "O", "O", "O", "O", "O", "Zn", "Zn", "O", "Zn", "Zn", "Zn", "Zn", "O", "O", "O", "O", "O", "O", "Zr", "Zr", "Zr", "Rh", "Zn", "Rh", "Zn", "Rh", "Rh", "Zr", "Zr", "Rh", "Rh", "Rh", "Rh", "Zr", "Zr", "Rh", "Rh", "Rh", "Rh", "Rh", "Rh", "Zr", "Zr", "Rh", "Rh", "Rh", "Rh", "Rh", "Rh"], "cartesian_positions_angstrom": [[-8.112, 0.419, -14.617], [-0.887, 4.369, -14.513], [-3.203, 2.993, -14.695], [-5.622, 4.304, -14.604], [-5.629, 1.711, -14.606], [-3.21, 0.389, -14.617], [-8.0, 3.019, -14.425], [-0.847, 1.722, -14.3], [-9.186, 4.12, -12.45], [-3.805, 4.272, -12.446], [-6.423, 0.365, -12.387], [-3.899, 1.662, -12.392], [-8.935, 1.497, -12.234], [-6.288, 2.989, -11.942], [-1.588, 2.925, -11.796], [-1.713, 0.356, -10.917], [-4.878, 0.152, -10.349], [-5.002, 3.268, -10.184], [-7.974, 0.133, -10.156], [-7.778, 3.34, -10.136], [-3.097, 2.763, -9.68], [-0.231, 2.759, -9.659], [-3.145, 0.598, -9.416], [-0.138, 0.524, -9.376], [-6.402, 0.711, -9.01], [-6.312, 2.675, -8.916], [-3.223, 3.215, -7.669], [-0.019, 3.181, -7.679], [-3.219, 5.2, -7.531], [-0.07, 5.159, -7.449], [-6.455, 5.23, -7.147], [-6.47, 3.276, -7.149], [-1.634, 2.597, -6.636], [-8.19, 0.618, -6.523], [-1.641, 0.616, -6.554], [-4.756, 0.64, -6.497], [-8.225, 2.6, -6.517], [-4.703, 2.615, -6.491], [-4.844, -0.002, -4.615], [-4.842, 3.253, -4.656], [-1.624, -0.007, -4.662], [-1.618, 3.227, -4.757], [-8.11, -0.008, -4.619], [-8.115, 3.245, -4.673], [-6.478, 2.62, -3.74], [-6.478, 0.64, -3.74], [-3.239, 2.62, -3.74], [-3.239, 0.64, -3.74], [0.0, 2.62, -3.74], [0.0, 0.64, -3.74], [-3.239, 0.008, -1.87], [-3.239, 3.253, -1.87], [0.0, 0.008, -1.87], [0.0, 3.253, -1.87], [-6.478, 0.008, -1.87], [-6.478, 3.253, -1.87], [-4.858, 2.62, -0.935], [-4.858, 0.64, -0.935], [-1.619, 2.62, -0.935], [-1.619, 0.64, -0.935], [-8.097, 2.62, -0.935], [-8.097, 0.64, -0.935], [-1.619, 0.008, 0.935], [-1.619, 3.253, 0.935], [-8.097, 0.008, 0.935], [-8.097, 3.253, 0.935], [-4.858, 0.008, 0.935], [-4.858, 3.253, 0.935], [-3.239, 2.62, 1.87], [-3.239, 0.64, 1.87], [0.0, 2.62, 1.87], [0.0, 0.64, 1.87], [-6.478, 2.62, 1.87], [-6.478, 0.64, 1.87], [0.0, 0.008, 3.74], [0.0, 3.253, 3.74], [-6.478, 0.008, 3.74], [-6.478, 3.253, 3.74], [-3.239, 0.008, 3.74], [-3.239, 3.253, 3.74], [-1.619, 2.618, 4.629], [-1.623, 0.646, 4.663], [-8.09, 2.616, 4.646], [-8.091, 0.641, 4.669], [-4.867, 2.618, 4.657], [-4.86, 0.64, 4.68], [-4.88, 5.174, 6.488], [-8.051, 5.193, 6.484], [-1.633, 5.22, 6.488], [-8.033, 3.217, 6.575], [-1.629, 3.24, 6.571], [-4.903, 3.199, 6.615], [-9.7, 0.624, 7.318], [-3.264, 0.608, 7.397], [-3.252, 2.584, 7.383], [-9.685, 2.631, 7.377], [-6.455, 0.55, 7.499], [-6.495, 2.522, 7.581], [-9.673, 0.509, 9.221], [-6.482, 5.032, 9.28], [-3.339, 0.486, 9.312], [-9.653, 2.692, 9.41], [-6.525, 2.964, 9.58], [-3.264, 2.526, 9.595], [-1.62, 5.242, 10.002], [-8.016, 0.531, 10.112], [-4.802, 5.012, 10.278], [-1.511, 3.327, 10.507], [-4.826, 3.074, 10.878], [-8.049, 2.418, 11.09], [-8.068, 5.212, 12.252], [-0.803, 0.816, 12.528], [-0.431, 3.388, 12.652], [-5.696, 4.959, 12.875], [-6.187, 2.218, 12.985], [-3.351, 3.454, 13.251], [-8.133, 3.713, 14.592], [-3.853, 1.064, 14.673], [-8.706, 1.132, 14.479], [-1.462, 4.88, 14.656], [-1.405, 2.256, 14.724], [-5.308, 3.68, 15.004], [-7.044, 1.097, 16.647], [-2.273, 3.663, 16.881], [-9.453, 2.406, 16.87], [-4.641, 5.011, 17.108], [-9.451, 5.006, 16.809], [-4.644, 2.367, 17.096], [-7.008, 3.705, 17.051], [-2.236, 1.044, 16.966], [-5.498, 3.686, 19.512], [-0.606, 1.085, 19.219], [-7.918, 5.019, 19.175], [-3.038, 2.384, 19.274], [-7.91, 2.369, 19.19], [-3.04, 4.983, 19.288], [-5.537, 1.079, 19.287], [-0.63, 3.702, 19.143]]}, "structure_relaxed_in_r2scan": {"lattice_angstrom": [[0.0, 5.226, 0.0], [-9.716, 0.0, 0.0], [4.14, 0.708, 36.088]], "species": ["Zr", "Rh", "Zr", "Rh", "Rh", "Rh", "Rh", "Rh", "Zn", "Rh", "Rh", "Rh", "Rh", "Zr", "Rh", "Zr", "Zn", "O", "Zr", "O", "Zn", "Zn", "O", "O", "O", "Zn", "O", "O", "Zn", "Zn", "Zn", "O", "Zn", "O", "O", "O", "Zn", "Zn", "Zn", "O", "Zn", "O", "Zn", "O", "Zn", "O", "Zn", "O", "Zn", "O", "Zn", "O", "Zn", "O", "Zn", "O", "Zn", "O", "Zn", "O", "Zn", "O", "Zn", "O", "Zn", "O", "Zn", "O", "Zn", "O", "Zn", "O", "Zn", "O", "Zn", "O", "Zn", "O", "Zn", "O", "Zn", "O", "Zn", "O", "Zn", "O", "Zn", "Zn", "Zn", "O", "O", "O", "O", "O", "Zn", "Zn", "O", "Zn", "Zn", "Zn", "Zn", "O", "O", "O", "O", "O", "O", "Zr", "Zr", "Zr", "Rh", "Zn", "Rh", "Zn", "Rh", "Rh", "Zr", "Zr", "Rh", "Rh", "Rh", "Rh", "Zr", "Zr", "Rh", "Rh", "Rh", "Rh", "Rh", "Rh", "Zr", "Zr", "Rh", "Rh", "Rh", "Rh", "Rh", "Rh"], "cartesian_positions_angstrom": [[-8.109, 0.415, -14.638], [-0.847, 4.368, -14.519], [-3.178, 2.988, -14.684], [-5.595, 4.297, -14.561], [-5.614, 1.71, -14.576], [-3.165, 0.383, -14.532], [-7.965, 3.017, -14.415], [-0.837, 1.724, -14.338], [-9.147, 4.104, -12.443], [-3.866, 4.255, -12.42], [-6.48, 0.352, -12.377], [-3.939, 1.67, -12.363], [-8.956, 1.488, -12.233], [-6.315, 2.981, -11.903], [-1.603, 2.946, -11.865], [-1.713, 0.362, -10.944], [-4.892, 0.178, -10.358], [-5.012, 3.291, -10.166], [-8.0, 0.123, -10.126], [-7.776, 3.343, -10.08], [-3.089, 2.786, -9.726], [-0.229, 2.765, -9.719], [-3.14, 0.609, -9.433], [-0.162, 0.563, -9.368], [-6.405, 0.713, -9.008], [-6.301, 2.672, -8.899], [-3.223, 3.221, -7.682], [-0.017, 3.192, -7.697], [-3.216, 5.205, -7.563], [-0.085, 5.163, -7.464], [-6.452, 5.232, -7.151], [-6.467, 3.278, -7.132], [-1.631, 2.605, -6.659], [-8.196, 0.621, -6.527], [-1.649, 0.623, -6.553], [-4.749, 0.643, -6.498], [-8.232, 2.605, -6.531], [-4.692, 2.619, -6.499], [-4.841, -0.002, -4.626], [-4.84, 3.254, -4.652], [-1.625, -0.006, -4.674], [-1.618, 3.229, -4.758], [-8.112, -0.007, -4.633], [-8.117, 3.245, -4.673], [-6.478, 2.62, -3.74], [-6.478, 0.64, -3.74], [-3.239, 2.62, -3.74], [-3.239, 0.64, -3.74], [0.0, 2.62, -3.74], [0.0, 0.64, -3.74], [-3.239, 0.008, -1.87], [-3.239, 3.253, -1.87], [0.0, 0.008, -1.87], [0.0, 3.253, -1.87], [-6.478, 0.008, -1.87], [-6.478, 3.253, -1.87], [-4.858, 2.62, -0.935], [-4.858, 0.64, -0.935], [-1.619, 2.62, -0.935], [-1.619, 0.64, -0.935], [-8.097, 2.62, -0.935], [-8.097, 0.64, -0.935], [-1.619, 0.008, 0.935], [-1.619, 3.253, 0.935], [-8.097, 0.008, 0.935], [-8.097, 3.253, 0.935], [-4.858, 0.008, 0.935], [-4.858, 3.253, 0.935], [-3.239, 2.62, 1.87], [-3.239, 0.64, 1.87], [0.0, 2.62, 1.87], [0.0, 0.64, 1.87], [-6.478, 2.62, 1.87], [-6.478, 0.64, 1.87], [0.0, 0.008, 3.74], [0.0, 3.253, 3.74], [-6.478, 0.008, 3.74], [-6.478, 3.253, 3.74], [-3.239, 0.008, 3.74], [-3.239, 3.253, 3.74], [-1.62, 2.618, 4.648], [-1.625, 0.646, 4.658], [-8.088, 2.616, 4.658], [-8.09, 0.642, 4.66], [-4.868, 2.619, 4.676], [-4.86, 0.639, 4.678], [-4.881, 5.175, 6.496], [-8.046, 5.194, 6.484], [-1.648, 5.216, 6.491], [-8.029, 3.22, 6.578], [-1.642, 3.238, 6.586], [-4.91, 3.2, 6.627], [-9.705, 0.63, 7.298], [-3.269, 0.604, 7.42], [-3.264, 2.58, 7.414], [-9.683, 2.638, 7.379], [-6.457, 0.553, 7.509], [-6.5, 2.52, 7.609], [-9.672, 0.52, 9.194], [-6.487, 5.022, 9.289], [-3.346, 0.492, 9.347], [-9.646, 2.689, 9.408], [-6.549, 2.969, 9.605], [-3.27, 2.515, 9.617], [-1.606, 5.238, 10.004], [-8.036, 0.509, 10.122], [-4.82, 5.02, 10.326], [-1.499, 3.322, 10.501], [-4.826, 3.07, 10.911], [-8.054, 2.368, 11.1], [-8.073, 5.11, 12.286], [-0.795, 0.783, 12.491], [-0.457, 3.345, 12.665], [-5.676, 5.026, 12.867], [-6.212, 2.26, 12.992], [-3.336, 3.464, 13.238], [-8.113, 3.712, 14.642], [-3.817, 1.087, 14.688], [-8.695, 1.134, 14.47], [-1.45, 4.89, 14.64], [-1.402, 2.246, 14.726], [-5.328, 3.727, 14.976], [-7.064, 1.097, 16.653], [-2.241, 3.667, 16.872], [-9.452, 2.409, 16.891], [-4.634, 5.009, 17.082], [-9.44, 5.003, 16.826], [-4.644, 2.386, 17.058], [-6.973, 3.706, 17.062], [-2.224, 1.045, 16.969], [-5.484, 3.695, 19.511], [-0.587, 1.095, 19.243], [-7.923, 5.024, 19.153], [-3.036, 2.396, 19.241], [-7.897, 2.385, 19.206], [-3.039, 4.993, 19.275], [-5.539, 1.087, 19.223], [-0.642, 3.712, 19.145]]}}], "notes_on_the_results": {"notes": ["at electron barriers under 0.37 eV the Fermi level is inside r²SCAN's own conduction band, whose electrons may hold the barrier up", "in its cell the two crystals have mixed, so the interface isn't abrupt: the barrier there is that of the mixed layer found, and not of the contact's own crystal and face, and the interface energy includes the heat of that reaction, as far as this thin cell and short search let it go", "the search could add or remove atoms at the chemical potentials given, as if from a reservoir, and the interface energy includes what that gained; had the two crystals been their only source, with pure elements left over, the same cells would give 1.41 J/m², or less if those elements reacted in turn"]}, "run_times": ["structure search with the learned potential PET-MAD (138 atoms): 618 s on 16 vCPUs (AMD EPYC).", "r²SCAN relaxation in our DFT code (138 atoms): 149 s on 16 vCPUs (AMD EPYC).", "r²SCAN single point in our DFT code (138 atoms): 755 s on 16 vCPUs (AMD EPYC)."]}